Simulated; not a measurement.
{"series": "Core levels of the products of the adsorption of the metal carbonyls on bare Rh(111)", "what_changes": "the metal", "about": "These values are gathered from the members' own records, and the series may have further members that aren't given here. A pair of members is compared in the methods that have both. The methods disagree on it if two put it in opposite orders, each by more than any stated margin, and it's otherwise too close to tell if one is within that margin. Signs are counted likewise. A percentage is null where the mean size is within the margin. Agreement between methods doesn't show that they're right.", "quantities": [{"quantity": "shift of the named atom's line from the free molecule's, in eV", "methods_and_checks": ["Plane-wave PAW DFT in VASP 6.6.1, as the difference of total energies with and without a core hole, corrected on a surface for the hole's periodic images. Each functional takes the same structure, which r²SCAN+rVV10 in our DFT code relaxed, mostly from a learned potential's proposal. Each element's binding energies are tied to one measured line, so the functionals' agreement on their size shows little, and it's their changes between members that test them. The runs have a frozen core, and on our test molecules r²SCAN's 2p shifts of Al, Si, P and S were on average 6 to 7% larger than all-electron PySCF's, by up to 0.6 eV, and some metals' were off by as large a share or more. A small shift whose initial- and final-state parts nearly cancel can be off by a larger one. A member with unlike atoms of an element gives the sort that its note names. Unless the quantity names an element, that atom can be of another element from one member to the next, as the one that binds comes first. Outside metals each face has its own zero, its vacuum level, so a change of binding energy between faces includes that of their potentials, and spectra wouldn't show it as it stands. Members can differ in their site and coverage, and their own records have the known errors."], "members": [{"member": "Cr(CO)6", "note": "2p3/2 of Cr in C4CrO4, bonded to 4 C, and to 3 Rh of the surface; counted from free Cr(CO)6's Cr bonded to 6 C; its sort is unchecked against measurements", "r²SCAN": -2.65, "RPBE": -2.7, "PBEsol": -2.52}, {"member": "Mo(CO)6", "note": "", "r²SCAN": -2.23, "RPBE": -2.24, "PBEsol": -2.02}], "agreement": {"margin": 0.1, "all methods": {"on_each_member's_sign": {"agree": 2, "disagree": 0}, "on_each_pair's_order": {"agree": 1, "disagree": 0}}, "RPBE against r²SCAN": {"on_each_member's_sign": {"agree": 2, "disagree": 0}, "on_each_pair's_order": {"agree": 1, "disagree": 0}, "mean_difference": -0.03, "mean_absolute_difference_as_percent_of_the_mean_size": 1.2, "mean_absolute_difference_in_changes_between_members_as_percent_of_their_mean_size": 9.5}, "PBEsol against r²SCAN": {"on_each_member's_sign": {"agree": 2, "disagree": 0}, "on_each_pair's_order": {"agree": 1, "disagree": 0}, "mean_difference": 0.17, "mean_absolute_difference_as_percent_of_the_mean_size": 7.0, "mean_absolute_difference_in_changes_between_members_as_percent_of_their_mean_size": 19.0}}}, {"quantity": "O 1s binding energy from the Fermi level, in eV", "methods_and_checks": ["Plane-wave PAW DFT in VASP 6.6.1, as the difference of total energies with and without a core hole, corrected on a surface for the hole's periodic images. Each functional takes the same structure, which r²SCAN+rVV10 in our DFT code relaxed, mostly from a learned potential's proposal. Each element's binding energies are tied to one measured line, so the functionals' agreement on their size shows little, and it's their changes between members that test them. The runs have a frozen core, and on our test molecules r²SCAN's 2p shifts of Al, Si, P and S were on average 6 to 7% larger than all-electron PySCF's, by up to 0.6 eV, and some metals' were off by as large a share or more. A small shift whose initial- and final-state parts nearly cancel can be off by a larger one. A member with unlike atoms of an element gives the sort that its note names. Unless the quantity names an element, that atom can be of another element from one member to the next, as the one that binds comes first. Outside metals each face has its own zero, its vacuum level, so a change of binding energy between faces includes that of their potentials, and spectra wouldn't show it as it stands. Members can differ in their site and coverage, and their own records have the known errors."], "members": [{"member": "Cr(CO)6", "note": "1s of O in C4CrO4, bonded to C, and to Rh of the surface; its sort is unchecked against measurements", "r²SCAN": 531.0, "RPBE": 531.0, "PBEsol": 531.12}, {"member": "Mo(CO)6", "note": "", "r²SCAN": 530.83, "RPBE": 530.85, "PBEsol": 530.98}, {"member": "W(CO)6", "note": "1s of O in C4O4W, bonded to C, and to Rh of the surface; its sort is unchecked against measurements", "r²SCAN": 531.1, "RPBE": 531.1, "PBEsol": 531.22}], "agreement": {"margin": 0.1, "all methods": {"on_each_member's_sign": {"agree": 3, "disagree": 0}, "on_each_pair's_order": {"agree": 2, "disagree": 0, "too_close_to_tell": 1}}, "RPBE against r²SCAN": {"on_each_member's_sign": {"agree": 3, "disagree": 0}, "on_each_pair's_order": {"agree": 2, "disagree": 0, "too_close_to_tell": 1}, "mean_difference": 0.00667, "mean_absolute_difference_as_percent_of_the_mean_size": 0.0, "mean_absolute_difference_in_changes_between_members_as_percent_of_their_mean_size": 7.4}, "PBEsol against r²SCAN": {"on_each_member's_sign": {"agree": 3, "disagree": 0}, "on_each_pair's_order": {"agree": 2, "disagree": 0, "too_close_to_tell": 1}, "mean_difference": 0.13, "mean_absolute_difference_as_percent_of_the_mean_size": 0.0, "mean_absolute_difference_in_changes_between_members_as_percent_of_their_mean_size": 11.1}}}, {"quantity": "C 1s binding energy from the Fermi level, in eV", "methods_and_checks": ["Plane-wave PAW DFT in VASP 6.6.1, as the difference of total energies with and without a core hole, corrected on a surface for the hole's periodic images. Each functional takes the same structure, which r²SCAN+rVV10 in our DFT code relaxed, mostly from a learned potential's proposal. Each element's binding energies are tied to one measured line, so the functionals' agreement on their size shows little, and it's their changes between members that test them. The runs have a frozen core, and on our test molecules r²SCAN's 2p shifts of Al, Si, P and S were on average 6 to 7% larger than all-electron PySCF's, by up to 0.6 eV, and some metals' were off by as large a share or more. A small shift whose initial- and final-state parts nearly cancel can be off by a larger one. A member with unlike atoms of an element gives the sort that its note names. Unless the quantity names an element, that atom can be of another element from one member to the next, as the one that binds comes first. Outside metals each face has its own zero, its vacuum level, so a change of binding energy between faces includes that of their potentials, and spectra wouldn't show it as it stands. Members can differ in their site and coverage, and their own records have the known errors."], "members": [{"member": "Cr(CO)6", "note": "1s of C in CO, bonded to O, and to 3 Rh of the surface; its sort is unchecked against measurements", "r²SCAN": 285.23, "RPBE": 285.2, "PBEsol": 285.39}, {"member": "Mo(CO)6", "note": "", "r²SCAN": 285.28, "RPBE": 285.26, "PBEsol": 285.46}, {"member": "W(CO)6", "note": "1s of C in CO, bonded to O, and to 3 Rh of the surface; its sort is unchecked against measurements", "r²SCAN": 285.23, "RPBE": 285.19, "PBEsol": 285.39}], "agreement": {"margin": 0.1, "all methods": {"on_each_member's_sign": {"agree": 3, "disagree": 0}, "on_each_pair's_order": {"agree": 0, "disagree": 0, "too_close_to_tell": 3}}, "RPBE against r²SCAN": {"on_each_member's_sign": {"agree": 3, "disagree": 0}, "on_each_pair's_order": {"agree": 0, "disagree": 0, "too_close_to_tell": 3}, "mean_difference": -0.03, "mean_absolute_difference_as_percent_of_the_mean_size": 0.0, "mean_absolute_difference_in_changes_between_members_as_percent_of_their_mean_size": null}, "PBEsol against r²SCAN": {"on_each_member's_sign": {"agree": 3, "disagree": 0}, "on_each_pair's_order": {"agree": 0, "disagree": 0, "too_close_to_tell": 3}, "mean_difference": 0.167, "mean_absolute_difference_as_percent_of_the_mean_size": 0.1, "mean_absolute_difference_in_changes_between_members_as_percent_of_their_mean_size": null}}}, {"quantity": "shift from the substrate's own line, of a surface atom that the species has changed, in eV", "methods_and_checks": ["Plane-wave PAW DFT in VASP 6.6.1, as the difference of total energies with and without a core hole, corrected on a surface for the hole's periodic images. Each functional takes the same structure, which r²SCAN+rVV10 in our DFT code relaxed, mostly from a learned potential's proposal. Each element's binding energies are tied to one measured line, so the functionals' agreement on their size shows little, and it's their changes between members that test them. The runs have a frozen core, and on our test molecules r²SCAN's 2p shifts of Al, Si, P and S were on average 6 to 7% larger than all-electron PySCF's, by up to 0.6 eV, and some metals' were off by as large a share or more. A small shift whose initial- and final-state parts nearly cancel can be off by a larger one. A member with unlike atoms of an element gives the sort that its note names. Unless the quantity names an element, that atom can be of another element from one member to the next, as the one that binds comes first. Outside metals each face has its own zero, its vacuum level, so a change of binding energy between faces includes that of their potentials, and spectra wouldn't show it as it stands. Members can differ in their site and coverage, and their own records have the known errors."], "members": [{"member": "Cr(CO)6", "note": "3d5/2 of surface Rh bonded to 9 Rh, and to C of the species; the mean of 2 at -0.39 and 1 at 0.47 in r²SCAN; its sort is unchecked against measurements", "r²SCAN": -0.1, "RPBE": -0.12, "PBEsol": -0.13}, {"member": "Mo(CO)6", "note": "3d5/2 of surface Rh bonded to 9 Rh, and to C of the species; its sort is unchecked against measurements", "r²SCAN": -0.33, "RPBE": -0.33, "PBEsol": -0.34}, {"member": "W(CO)6", "note": "3d5/2 of surface Rh bonded to 9 Rh, and to C of the species; its sort is unchecked against measurements", "r²SCAN": -0.36, "RPBE": -0.35, "PBEsol": -0.36}], "agreement": {"margin": 0.1, "all methods": {"on_each_member's_sign": {"agree": 2, "disagree": 0, "too_close_to_tell": 1}, "on_each_pair's_order": {"agree": 2, "disagree": 0, "too_close_to_tell": 1}}, "RPBE against r²SCAN": {"on_each_member's_sign": {"agree": 2, "disagree": 0, "too_close_to_tell": 1}, "on_each_pair's_order": {"agree": 2, "disagree": 0, "too_close_to_tell": 1}, "mean_difference": -0.00333, "mean_absolute_difference_as_percent_of_the_mean_size": 3.8, "mean_absolute_difference_in_changes_between_members_as_percent_of_their_mean_size": 11.5}, "PBEsol against r²SCAN": {"on_each_member's_sign": {"agree": 2, "disagree": 0, "too_close_to_tell": 1}, "on_each_pair's_order": {"agree": 2, "disagree": 0, "too_close_to_tell": 1}, "mean_difference": -0.0133, "mean_absolute_difference_as_percent_of_the_mean_size": 5.1, "mean_absolute_difference_in_changes_between_members_as_percent_of_their_mean_size": 11.5}}}]}